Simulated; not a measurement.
{"series": "On the (10-14) face of a dichloride of the CdCl₂ type, CF₃COOH hands one CF₃COO to a metal atom, and leaves with one of the surface's halogen atoms", "what_changes": "the compound", "about": "These values are gathered from the members' own records, and the series may have further members that aren't given here. A pair of members is compared in the methods that have both. The methods disagree on it if two put it in opposite orders, each by more than any stated margin, and it's otherwise too close to tell if one is within that margin. Signs are counted likewise. A percentage is null where the mean size is within the margin. Agreement between methods doesn't show that they're right.", "quantities": [{"quantity": "the barrier from the lowest earlier minimum on the surface to the saddle, in eV", "methods_and_checks": ["A model of a step in thermal atomic layer etching. Materials and reagents are varied systematically, so this pair needn't be a known or workable etch. A star marks what is bound to the surface. Each gas is the one written molecule, though some would condense or form dimers, as those of Al and Ga do strongly. Plane-wave PAW DFT on slabs in the DFT code, with no zero-point terms. A learned potential proposed the structures, r²SCAN+rVV10 converged them, and any other method is a single point on those. This sort missed our check against the temperatures at which chlorosilanes begin to exchange Cl for F on fluoride powders, which tests only an order. Over 14 cases, the path's highest point over the free reagent in r²SCAN+rVV10 put 16 of 22 like pairs (73%) in the measured order, where the mark was 75% and chance gives 50%. No other reagent or sort of surface was tested. Si(CH₃)₄, which doesn't react, lay above SiCl₄ on 5 of the 5 fluorides that have both values, where the mark was 5 of 6. No single step's measured barrier was found. RPBE has no dispersion term, so can put a state that dispersion binds, as it does a large adsorbed molecule, far too high. The methods' agreement is therefore also counted without it. A search with twice the effort and another seed led DFT to a highest saddle or a product over 0.1 eV lower in 8 of 28 repeated cases (by up to 1.19 eV), and to another sort of outcome in 3. On bare oxides alone, it found a lower one in 4 of 7. "], "members": [{"member": "CoCl₂", "note": "Cl* + CF₃COOH → CF₃COO* + HCl. H goes to a bridging Cl of the same Co atom. In r²SCAN+rVV10 this path's own products lie 0.3 eV above the saddle. HSE06-D3(BJ) is less sure here. Its own record lists a doubt.", "r²SCAN+rVV10": 0.86, "HSE06-D3(BJ)": 0.97, "rev-vdW-DF2": 0.84, "RPBE": 1.05, "ωB97M-V": 0.93}, {"member": "MgCl₂", "note": "Cl* + CF₃COOH → CF₃COO* + HCl. H goes to a bridging Cl of the same Mg atom. In r²SCAN+rVV10 this path's own products lie 0.3 eV above the saddle. Its own record lists a doubt.", "r²SCAN+rVV10": 0.63, "HSE06-D3(BJ)": 0.73, "rev-vdW-DF2": 0.61, "RPBE": 0.81, "ωB97M-V": 0.7}, {"member": "NiCl₂", "note": "Cl* + CF₃COOH → CF₃COO* + HCl. H goes to a bridging Cl of the same Ni atom. In r²SCAN+rVV10 this path's own products lie 0.5 eV above the saddle. Its own record lists a doubt.", "r²SCAN+rVV10": 1.0, "HSE06-D3(BJ)": 1.08, "rev-vdW-DF2": 1.04, "RPBE": 1.2, "ωB97M-V": 0.97}], "agreement": {"margin": 0.03, "all methods but RPBE": {"on_each_member's_sign": {"agree": 3, "disagree": 0}, "on_each_pair's_order": {"agree": 3, "disagree": 0}}, "all methods": {"on_each_member's_sign": {"agree": 3, "disagree": 0}, "on_each_pair's_order": {"agree": 3, "disagree": 0}}, "HSE06-D3(BJ) against r²SCAN+rVV10": {"on_each_member's_sign": {"agree": 3, "disagree": 0}, "on_each_pair's_order": {"agree": 3, "disagree": 0}, "mean_difference": 0.0967, "mean_absolute_difference_as_percent_of_the_mean_size": 11.6, "mean_absolute_difference_in_changes_between_members_as_percent_of_their_mean_size": 8.1}, "rev-vdW-DF2 against r²SCAN+rVV10": {"on_each_member's_sign": {"agree": 3, "disagree": 0}, "on_each_pair's_order": {"agree": 3, "disagree": 0}, "mean_difference": 0.0, "mean_absolute_difference_as_percent_of_the_mean_size": 3.2, "mean_absolute_difference_in_changes_between_members_as_percent_of_their_mean_size": 16.2}, "ωB97M-V against r²SCAN+rVV10": {"on_each_member's_sign": {"agree": 3, "disagree": 0}, "on_each_pair's_order": {"agree": 3, "disagree": 0}, "mean_difference": 0.0367, "mean_absolute_difference_as_percent_of_the_mean_size": 6.8, "mean_absolute_difference_in_changes_between_members_as_percent_of_their_mean_size": 27.0}, "RPBE against r²SCAN+rVV10": {"on_each_member's_sign": {"agree": 3, "disagree": 0}, "on_each_pair's_order": {"agree": 3, "disagree": 0}, "mean_difference": 0.19, "mean_absolute_difference_as_percent_of_the_mean_size": 22.9, "mean_absolute_difference_in_changes_between_members_as_percent_of_their_mean_size": 5.4}}}, {"quantity": "the saddle's energy from the gas, in eV", "methods_and_checks": ["A model of a step in thermal atomic layer etching. Materials and reagents are varied systematically, so this pair needn't be a known or workable etch. A star marks what is bound to the surface. Each gas is the one written molecule, though some would condense or form dimers, as those of Al and Ga do strongly. Plane-wave PAW DFT on slabs in the DFT code, with no zero-point terms. A learned potential proposed the structures, r²SCAN+rVV10 converged them, and any other method is a single point on those. This sort missed our check against the temperatures at which chlorosilanes begin to exchange Cl for F on fluoride powders, which tests only an order. Over 14 cases, the path's highest point over the free reagent in r²SCAN+rVV10 put 16 of 22 like pairs (73%) in the measured order, where the mark was 75% and chance gives 50%. No other reagent or sort of surface was tested. Si(CH₃)₄, which doesn't react, lay above SiCl₄ on 5 of the 5 fluorides that have both values, where the mark was 5 of 6. No single step's measured barrier was found. RPBE has no dispersion term, so can put a state that dispersion binds, as it does a large adsorbed molecule, far too high. The methods' agreement is therefore also counted without it. A search with twice the effort and another seed led DFT to a highest saddle or a product over 0.1 eV lower in 8 of 28 repeated cases (by up to 1.19 eV), and to another sort of outcome in 3. On bare oxides alone, it found a lower one in 4 of 7. "], "members": [{"member": "CoCl₂", "note": "Cl* + CF₃COOH → CF₃COO* + HCl. H goes to a bridging Cl of the same Co atom. In r²SCAN+rVV10 this path's own products lie 0.3 eV above the saddle. HSE06-D3(BJ) is less sure here. Its own record lists a doubt.", "r²SCAN+rVV10": -0.02, "HSE06-D3(BJ)": 0.19, "rev-vdW-DF2": 0.13, "RPBE": 0.9, "ωB97M-V": 0.08}, {"member": "MgCl₂", "note": "Cl* + CF₃COOH → CF₃COO* + HCl. H goes to a bridging Cl of the same Mg atom. In r²SCAN+rVV10 this path's own products lie 0.3 eV above the saddle. Its own record lists a doubt.", "r²SCAN+rVV10": -0.41, "HSE06-D3(BJ)": -0.26, "rev-vdW-DF2": -0.31, "RPBE": 0.37, "ωB97M-V": -0.3}, {"member": "NiCl₂", "note": "Cl* + CF₃COOH → CF₃COO* + HCl. H goes to a bridging Cl of the same Ni atom. In r²SCAN+rVV10 this path's own products lie 0.5 eV above the saddle. Its own record lists a doubt.", "r²SCAN+rVV10": 0.02, "HSE06-D3(BJ)": 0.23, "rev-vdW-DF2": 0.25, "RPBE": 0.99, "ωB97M-V": 0.04}], "agreement": {"margin": 0.03, "all methods but RPBE": {"on_each_member's_sign": {"agree": 1, "disagree": 0, "too_close_to_tell": 2}, "on_each_pair's_order": {"agree": 2, "disagree": 1}}, "all methods": {"on_each_member's_sign": {"agree": 0, "disagree": 1, "too_close_to_tell": 2}, "on_each_pair's_order": {"agree": 2, "disagree": 1}}, "HSE06-D3(BJ) against r²SCAN+rVV10": {"on_each_member's_sign": {"agree": 1, "disagree": 0, "too_close_to_tell": 2}, "on_each_pair's_order": {"agree": 3, "disagree": 0}, "mean_difference": 0.19, "mean_absolute_difference_as_percent_of_the_mean_size": 126.7, "mean_absolute_difference_in_changes_between_members_as_percent_of_their_mean_size": 14.0}, "rev-vdW-DF2 against r²SCAN+rVV10": {"on_each_member's_sign": {"agree": 1, "disagree": 0, "too_close_to_tell": 2}, "on_each_pair's_order": {"agree": 3, "disagree": 0}, "mean_difference": 0.16, "mean_absolute_difference_as_percent_of_the_mean_size": 106.7, "mean_absolute_difference_in_changes_between_members_as_percent_of_their_mean_size": 30.2}, "ωB97M-V against r²SCAN+rVV10": {"on_each_member's_sign": {"agree": 1, "disagree": 0, "too_close_to_tell": 2}, "on_each_pair's_order": {"agree": 2, "disagree": 1}, "mean_difference": 0.0767, "mean_absolute_difference_as_percent_of_the_mean_size": 51.1, "mean_absolute_difference_in_changes_between_members_as_percent_of_their_mean_size": 20.9}, "RPBE against r²SCAN+rVV10": {"on_each_member's_sign": {"agree": 0, "disagree": 1, "too_close_to_tell": 2}, "on_each_pair's_order": {"agree": 3, "disagree": 0}, "mean_difference": 0.89, "mean_absolute_difference_as_percent_of_the_mean_size": 593.3, "mean_absolute_difference_in_changes_between_members_as_percent_of_their_mean_size": 44.2}}}, {"quantity": "the adsorption energy, in eV", "methods_and_checks": ["A model of a step in thermal atomic layer etching. Materials and reagents are varied systematically, so this pair needn't be a known or workable etch. A star marks what is bound to the surface. Each gas is the one written molecule, though some would condense or form dimers, as those of Al and Ga do strongly. Plane-wave PAW DFT on slabs in the DFT code, with no zero-point terms. A learned potential proposed the structures, r²SCAN+rVV10 converged them, and any other method is a single point on those. This sort missed our check against the temperatures at which chlorosilanes begin to exchange Cl for F on fluoride powders, which tests only an order. Over 14 cases, the path's highest point over the free reagent in r²SCAN+rVV10 put 16 of 22 like pairs (73%) in the measured order, where the mark was 75% and chance gives 50%. No other reagent or sort of surface was tested. Si(CH₃)₄, which doesn't react, lay above SiCl₄ on 5 of the 5 fluorides that have both values, where the mark was 5 of 6. No single step's measured barrier was found. RPBE has no dispersion term, so can put a state that dispersion binds, as it does a large adsorbed molecule, far too high. The methods' agreement is therefore also counted without it. A search with twice the effort and another seed led DFT to a highest saddle or a product over 0.1 eV lower in 8 of 28 repeated cases (by up to 1.19 eV), and to another sort of outcome in 3. On bare oxides alone, it found a lower one in 4 of 7. "], "members": [{"member": "CoCl₂", "note": "Cl* + CF₃COOH → CF₃COO* + HCl. HSE06-D3(BJ) is less sure here. Its own record lists a doubt.", "r²SCAN+rVV10": -0.87, "HSE06-D3(BJ)": -0.78, "rev-vdW-DF2": -0.71, "RPBE": -0.16, "ωB97M-V": -0.85}, {"member": "MgCl₂", "note": "Cl* + CF₃COOH → CF₃COO* + HCl. Its own record lists a doubt.", "r²SCAN+rVV10": -1.04, "HSE06-D3(BJ)": -0.98, "rev-vdW-DF2": -0.92, "RPBE": -0.43, "ωB97M-V": -1.0}, {"member": "NiCl₂", "note": "Cl* + CF₃COOH → CF₃COO* + HCl. Its own record lists a doubt.", "r²SCAN+rVV10": -0.98, "HSE06-D3(BJ)": -0.86, "rev-vdW-DF2": -0.79, "RPBE": -0.21, "ωB97M-V": -0.93}], "agreement": {"margin": 0.03, "all methods but RPBE": {"on_each_member's_sign": {"agree": 3, "disagree": 0}, "on_each_pair's_order": {"agree": 3, "disagree": 0}}, "all methods": {"on_each_member's_sign": {"agree": 3, "disagree": 0}, "on_each_pair's_order": {"agree": 3, "disagree": 0}}, "HSE06-D3(BJ) against r²SCAN+rVV10": {"on_each_member's_sign": {"agree": 3, "disagree": 0}, "on_each_pair's_order": {"agree": 3, "disagree": 0}, "mean_difference": 0.09, "mean_absolute_difference_as_percent_of_the_mean_size": 9.3, "mean_absolute_difference_in_changes_between_members_as_percent_of_their_mean_size": 35.3}, "rev-vdW-DF2 against r²SCAN+rVV10": {"on_each_member's_sign": {"agree": 3, "disagree": 0}, "on_each_pair's_order": {"agree": 3, "disagree": 0}, "mean_difference": 0.157, "mean_absolute_difference_as_percent_of_the_mean_size": 16.3, "mean_absolute_difference_in_changes_between_members_as_percent_of_their_mean_size": 41.2}, "ωB97M-V against r²SCAN+rVV10": {"on_each_member's_sign": {"agree": 3, "disagree": 0}, "on_each_pair's_order": {"agree": 3, "disagree": 0}, "mean_difference": 0.0367, "mean_absolute_difference_as_percent_of_the_mean_size": 3.8, "mean_absolute_difference_in_changes_between_members_as_percent_of_their_mean_size": 17.6}, "RPBE against r²SCAN+rVV10": {"on_each_member's_sign": {"agree": 3, "disagree": 0}, "on_each_pair's_order": {"agree": 3, "disagree": 0}, "mean_difference": 0.697, "mean_absolute_difference_as_percent_of_the_mean_size": 72.3, "mean_absolute_difference_in_changes_between_members_as_percent_of_their_mean_size": 94.1}}}, {"quantity": "the reaction energy, in eV", "methods_and_checks": ["A model of a step in thermal atomic layer etching. Materials and reagents are varied systematically, so this pair needn't be a known or workable etch. A star marks what is bound to the surface. Each gas is the one written molecule, though some would condense or form dimers, as those of Al and Ga do strongly. Plane-wave PAW DFT on slabs in the DFT code, with no zero-point terms. A learned potential proposed the structures, r²SCAN+rVV10 converged them, and any other method is a single point on those. This sort missed our check against the temperatures at which chlorosilanes begin to exchange Cl for F on fluoride powders, which tests only an order. Over 14 cases, the path's highest point over the free reagent in r²SCAN+rVV10 put 16 of 22 like pairs (73%) in the measured order, where the mark was 75% and chance gives 50%. No other reagent or sort of surface was tested. Si(CH₃)₄, which doesn't react, lay above SiCl₄ on 5 of the 5 fluorides that have both values, where the mark was 5 of 6. No single step's measured barrier was found. RPBE has no dispersion term, so can put a state that dispersion binds, as it does a large adsorbed molecule, far too high. The methods' agreement is therefore also counted without it. A search with twice the effort and another seed led DFT to a highest saddle or a product over 0.1 eV lower in 8 of 28 repeated cases (by up to 1.19 eV), and to another sort of outcome in 3. On bare oxides alone, it found a lower one in 4 of 7. "], "members": [{"member": "CoCl₂", "note": "Cl* + CF₃COOH → CF₃COO* + HCl. The surface after is in the lowest form that was found with the ligand on that atom, and not the path's own. r²SCAN+rVV10 chose that product, and in RPBE the path's own is lower. Its own record lists a doubt.", "r²SCAN+rVV10": 0.13, "rev-vdW-DF2": 0.24, "RPBE": 0.86, "ωB97M-V": 0.19}, {"member": "MgCl₂", "note": "Cl* + CF₃COOH → CF₃COO* + HCl. The surface after is in the lowest form that was found with the ligand on that atom, and not the path's own. r²SCAN+rVV10 chose that product, and in RPBE the path's own is lower. Its own record lists a doubt.", "r²SCAN+rVV10": -0.23, "rev-vdW-DF2": -0.11, "RPBE": 0.44, "HSE06-D3(BJ)": -0.01, "ωB97M-V": -0.2}, {"member": "NiCl₂", "note": "Cl* + CF₃COOH → CF₃COO* + HCl. The surface after is in the lowest form that was found with the ligand on that atom, and not the path's own. r²SCAN+rVV10 chose that product, and in RPBE the path's own is lower. Its own record lists a doubt.", "r²SCAN+rVV10": 0.26, "rev-vdW-DF2": 0.45, "RPBE": 0.78, "HSE06-D3(BJ)": 0.48, "ωB97M-V": 0.26}], "agreement": {"margin": 0.03, "all methods but RPBE": {"on_each_member's_sign": {"agree": 2, "disagree": 0, "too_close_to_tell": 1}, "on_each_pair's_order": {"agree": 3, "disagree": 0}}, "all methods": {"on_each_member's_sign": {"agree": 2, "disagree": 1}, "on_each_pair's_order": {"agree": 2, "disagree": 1}}, "rev-vdW-DF2 against r²SCAN+rVV10": {"on_each_member's_sign": {"agree": 3, "disagree": 0}, "on_each_pair's_order": {"agree": 3, "disagree": 0}, "mean_difference": 0.14, "mean_absolute_difference_as_percent_of_the_mean_size": 67.7, "mean_absolute_difference_in_changes_between_members_as_percent_of_their_mean_size": 16.3}, "ωB97M-V against r²SCAN+rVV10": {"on_each_member's_sign": {"agree": 3, "disagree": 0}, "on_each_pair's_order": {"agree": 3, "disagree": 0}, "mean_difference": 0.03, "mean_absolute_difference_as_percent_of_the_mean_size": 14.5, "mean_absolute_difference_in_changes_between_members_as_percent_of_their_mean_size": 12.2}, "HSE06-D3(BJ) against r²SCAN+rVV10": {"on_each_member's_sign": {"agree": 1, "disagree": 0, "too_close_to_tell": 1}, "on_each_pair's_order": {"agree": 1, "disagree": 0}, "mean_difference": 0.22, "mean_absolute_difference_as_percent_of_the_mean_size": 89.8, "mean_absolute_difference_in_changes_between_members_as_percent_of_their_mean_size": 0.0}, "RPBE against r²SCAN+rVV10": {"on_each_member's_sign": {"agree": 2, "disagree": 1}, "on_each_pair's_order": {"agree": 2, "disagree": 1}, "mean_difference": 0.64, "mean_absolute_difference_as_percent_of_the_mean_size": 309.7, "mean_absolute_difference_in_changes_between_members_as_percent_of_their_mean_size": 42.9}}}]}